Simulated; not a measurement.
{"formula": "C6H20CoN2O12", "space_group": "P-1", "property": "refractive index and optical absorption", "method": {"name": "r²SCAN+U+rVV10 by independent particles, moved to HSE06's gap, without excitons, local fields, phonons or spin–orbit coupling", "program": "dft", "known_error": "We have no test on magnets, and in our tests on 54 other crystals with direct gaps over 1.2 eV, it missed the refractive index measured below the gap by 3% on average."}, "notes": ["In a magnet one shift for all transitions is crude, and those within an ion's own shell, which colour many such crystals, are missing.", "The onsets share the error of HSE06's gap. In our tests on 44 magnetic insulators of 3d metals, HSE06 missed the measured gap, mostly an edge of absorption, by 0.7 eV on average, and was usually too wide.", "Coordinates of k are in the reciprocal axes of the conventional cell.", "The remaining notes are on the crystal's structure and ground state.", "In our tests on oxides, the gap in r²SCAN with a U missed measured ones by 0.5 eV on average, and was about as often too wide as too narrow.", "r²SCAN+U+rVV10 can choose the wrong magnetic order, or give one to a crystal that really has none."], "caution": "The crystal's structure or ground state is in some doubt; see the notes after the results.", "structure": {"cell": {"a": 6.763, "b": 7.052, "c": 7.157, "alpha": 92.02, "beta": 74.97, "gamma": 90.68}, "sites": [["N", "2i", 0.1745, 0.2689, 0.5001], ["H", "2i", 0.0815, 0.2555, 0.6405], ["H", "2i", 0.083, 0.2553, 0.4064], ["H", "2i", 0.2431, 0.4014, 0.4887], ["H", "2i", 0.2517, 0.2675, 0.0363], ["H", "2i", 0.2807, 0.1615, 0.4655], ["H", "2i", 0.3183, 0.9683, 0.2118], ["H", "2i", 0.3472, 0.8334, 0.3743], ["H", "2i", 0.3893, 0.1131, 0.8831], ["H", "2i", 0.3918, 0.5029, 0.7974], ["H", "2i", 0.4453, 0.7356, 0.8673], ["Co", "1a", 0, 0, 0], ["C", "2i", 0.1781, 0.6224, 0.0514], ["C", "2i", 0.2374, 0.7247, 0.6949], ["C", "2i", 0.3216, 0.6393, 0.8509], ["O", "2i", 0.0792, 0.7693, 0.1312], ["O", "2i", 0.1181, 0.8656, 0.7337], ["O", "2i", 0.1667, 0.4691, 0.1352], ["O", "2i", 0.279, 0.1296, 1.0043], ["O", "2i", 0.2987, 0.6528, 0.5265], ["O", "2i", 0.4051, 0.945, 0.2978]], "relaxed_in": "r²SCAN+U+rVV10 (U = 2.3 eV on Co)", "starting_structure": "a measured one from the Crystallography Open Database"}, "values": {"refractive_index_at_long_wavelengths": 1.59, "electronic_permittivity": 2.54, "refractive_index_at_589_nm": 1.61, "refractive_index_at_589_nm_by_polarisation": {"at 23° from a": 1.51, "at 26° from c": 1.62, "at 32° from b": 1.69}, "birefringence_at_long_wavelengths": 0.169, "birefringence_at_589_nm": 0.179, "abbe_number": 54, "onset_of_direct_absorption_at_1_per_μm_eV": 5.54, "onset_above_band_gap_eV": 0.7, "onset_of_direct_absorption_at_10_per_μm_eV": 6.59, "direct_absorption_at_589_nm_per_μm": 0, "efficiency_of_an_ideal_solar_cell_0.5_μm_thick_by_direct_absorption_percent": 0.0}, "ground_state": {"method": "r²SCAN+U+rVV10", "program": "dft", "energy_above_hull_meV_per_atom": 42, "magnetic_order": "ferromagnetic", "kind_of_order_is_decided_in_this_method": false}, "notes_on_the_results": {"notes": ["Every transition is moved up by 1.02 eV, which makes the least direct gap 4.86 eV, as in HSE06. That is also its band gap, to within 0.02 eV.", "The transition across r²SCAN+U+rVV10's least direct gap, at the zone-boundary point k = (0.5, 0, 0), is forbidden or nearly so: its Kane energy 2|p|²/m is under 0.01 eV. The first transition at that point whose mean Kane energy is 1 eV or more lies 1.87 eV higher.", "Direct absorption that is under 1 per μm, but can still matter in a thick piece, begins at the least direct gap of 4.86 eV.", "Some polarisation reaches 1 per μm at 5.52 eV, and at 6.13 eV all of them do, a spread of 0.61 eV. The first polarisation lies at 23° from b and the last at 23° from c, 87° apart.", "Up to 12 eV, the mean ε₂, smoothed by 0.1 eV, has peaks of 0.97 at 6.7 eV, 2.9 at 8.0 eV and 1.8 at 10.3 eV.", "The remaining notes are on the crystal's structure and ground state.", "Its volume ends 6% smaller than in the measured structure from which it began. The calculation leaves out thermal and zero-point expansion.", "The magnetic order is undecided, since the lowest states are too close to rank with confidence."]}, "run_times": {"this_property": ["HSE06 single point with band energies (41 atoms, 3×3×3 k-mesh, bands at 8 k-points, spin-polarised): 81 s on 16 vCPUs (AMD EPYC).", "r²SCAN+U+rVV10 single point with independent-particle optics (41 atoms, 144 k-points, 36-point k-mesh for the optics, 167 bands, k·p interpolation between the k-points, spin-polarised): 78 s on 16 vCPUs (Intel Xeon).", "r²SCAN+U+rVV10 single point with independent-particle optics (41 atoms, 144 k-points, 1 k-point for the optics, 64 empty bands, spin-polarised): 2.9 min on 16 vCPUs (Intel Xeon).", "Together these used 88 vCPU-minutes."]}}